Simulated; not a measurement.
{"formula": "Eu4OCl6", "space_group": "P6_3mc", "property": "relaxed structure and formation energy", "method": {"name": "r²SCAN+rVV10", "program": "dft", "known_error": "On compounds with a large volume per atom in our tests, it missed measured formation enthalpies by 0.06 eV per atom and volumes by 1.7% on average. Its competing phases and elements may have used any of our builds. Put on one zero, their energies agreed within 0.13 meV per atom in nine of ten, but about one magnetic run in fifty ended in another state."}, "notes": ["A learned potential took the relaxation's first steps, and DFT finished it. No distortion of lower symmetry was looked for, except any that an order of spins or orbitals brings, so the crystal may be unstable against one.", "The hull is built from a list of measured and predicted phases of these elements, in the same method. Most of those were relaxed by a learned potential and then loosely by DFT, which in a few left the potential's cell as it was.", "A label such as Eu1 counts that element's sites, in the structure's order.", "Our list of phases has no other structure of this formula, so none was compared.", "r²SCAN can make the volume of a compound of divalent Eu 5% too small.", "r²SCAN+rVV10 can choose the wrong magnetic order, or give one to a crystal that really has none."], "values": {"formation_energy_eV_per_atom": -2.922, "energy_above_hull_meV_per_atom": 0, "cohesive_energy_eV_per_atom": 4.77, "band_gap_eV": 1.3, "gap_is_direct": false, "least_direct_gap_eV": 1.32, "density_g_per_cm3": 5.2, "volume_Å3_per_atom": 24.27, "magnetic_order": "ferromagnetic", "kind_of_order_is_decided_in_this_method": true, "net_moment_μB_per_formula_unit": 28.0, "dimensions_of_bonding": 3, "is_polar": true, "nearest_neighbours_Å": {"Eu–O": 2.32, "Eu–Cl": 2.92}, "neighbours": {"Eu1": "1 O at 2.32 Å and 9 Cl (3 at 2.94, 3 at 3.13 and 3 at 3.58 Å)", "Eu2": "1 O at 2.34 Å and 7 Cl at 2.92 to 3.23 Å", "O": "4 Eu (1 at 2.32 and 3 at 2.34 Å)", "Cl1": "4 Eu (1 at 2.92, 2 at 2.93 and 1 at 3.13 Å)", "Cl2": "6 Eu at 2.94 to 3.58 Å"}, "shortest_distances_of_other_pairs_Å": {"Eu–Eu": 3.78}, "lowest_mixture_of_other_formulas": [{"formula": "EuCl2", "space_group": "Pnma", "share_of_atoms": 0.818, "formation_energy_eV_per_atom": -2.838, "structure_is_from": "the Materials Project"}, {"formula": "EuO", "space_group": "Fm-3m", "share_of_atoms": 0.182, "formation_energy_eV_per_atom": -3.118, "structure_is_from": "the Materials Project"}], "energy_above_that_mixture_meV_per_atom": -34}, "measured": ["Measured at an unlisted temperature: a = 9.446 Å and c = 7.161 Å (Schleid and Meyer, Zeitschrift für anorganische und allgemeine Chemie 554, 118, 1987; COD 1539208). The relaxed volume is 3.5% smaller. In the measured cell, the relaxed fractional coordinates put every atom within 0.03 Å of its measured place.", "Measured: volume 25.15 Å³/atom (diffraction)."], "structure": {"cell": {"a": 9.348, "c": 7.056}, "sites": [["Eu", "2b", "1/3", "2/3", 0], ["Eu", "6c", 0.1962, 0.8038, 0.434], ["O", "2b", "1/3", "2/3", 0.329], ["Cl", "6c", 0.1408, 0.8592, 0.0399], ["Cl", "6c", 0.4678, 0.5322, 0.7205]], "relaxed_in": "r²SCAN+rVV10", "before_relaxation": {"source": "a measured one from the Crystallography Open Database", "space_group": "P6_3mc", "cell": {"a": 9.446, "c": 7.161}, "sites": [["Eu", "2b", "1/3", "2/3", 0], ["Eu", "6c", 0.1959, 0.8041, 0.4326], ["O", "2b", "1/3", "2/3", 0.3317], ["Cl", "6c", 0.1413, 0.8587, 0.0371], ["Cl", "6c", 0.4678, 0.5322, 0.7189]]}}, "notes_on_the_results": {"notes": ["Through its 1 O and 9 Cl, Eu1 shares faces with 9 Eu, edges with 3 Eu, and corners with 6 Eu. Through its 1 O and 7 Cl, Eu2 shares faces with 5 Eu, edges with 5 Eu, and corners with 6 Eu.", "The formation energy is relative to distorted bcc Eu (antiferromagnetic in r²SCAN+rVV10), O₂ molecules and Cl₂ molecules.", "The relaxed crystal is itself among the listed phases, one from the Materials Project, and the Materials Project or the COD lists a sample in its space group.", "The band gap is indirect, from K to Γ. Both edges of the gap belong to the majority spin. The least direct gap within one spin lies at Γ. r²SCAN puts europium's filled 4f states too high, so the real gap may be much wider than r²SCAN's."]}, "run_times": {"relaxation_and_ground_state": ["r²SCAN+rVV10 single point, 3 runs (22 atoms, 36 k-points, spin-polarised): from 50 s (light settings) to 70 s on 4 vCPUs (AMD EPYC), summing to 3.1 min.", "r²SCAN+rVV10 single point, 31 runs (spin-polarised): from 18 s (22 atoms, 36 k-points, light settings) to 78 s (44 atoms, 48 k-points) on 16 vCPUs, summing to 15 min.", "r²SCAN+rVV10 relaxation (22 atoms, 36 k-points, spin-polarised, 5 steps): 37 s on 16 vCPUs (AMD EPYC).", "r²SCAN+rVV10 single point with band energies, 2 runs (22 atoms, 96 k-points, spin-polarised): 47 s (bands at 12 k-points) and 78 s (bands at 42 k-points) on 16 vCPUs (AMD EPYC).", "Together these used 4.9 vCPU-hours."]}}